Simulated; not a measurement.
{"formula": "Mg2HgS3", "space_group": "Fdd2", "property": "point defect", "of": {"defect": "Li on Mg's site", "site": ["Mg", "16b", 0.0015, 0.1657, 0.4978]}, "method": {"name": "r²SCAN supercell at one k-point, searched from several starting structures in PBEsol, corrected for its size, and set against HSE06's band edges", "program": "VASP 6.6.1, with our DFT code for the band edges and the permittivity, and pydefect 0.10.1 for the correction", "known_error": "Twenty-four acceptors' levels were 0.26 eV from measured ones on average, and mostly too deep, and localised holes were up to 0.8 eV too deep; formation energies were 0.5 eV off for Schottky and Frenkel pairs, nearly all in halides, and a like calculation of neutral oxygen vacancies was 0.8 eV off."}, "notes": ["The remaining notes are on the crystal's structure and ground state.", "The gap in r²SCAN is typically 20 to 30% too narrow, by our tests."], "caution": "Some of these results are doubtful; see the notes after them.", "structure": {"cell": {"a": 8.116, "b": 24.353, "c": 11.504}, "sites": [["Mg", "8a", 0, 0, 0], ["Mg", "8a", 0, 0, 0.4986], ["Mg", "16b", 0.0015, 0.1657, 0.4978], ["Hg", "16b", 0.0004, 0.3312, 0.4989], ["S", "16b", 0, 0.2455, 0.3684], ["S", "16b", 0.0102, 0.0811, 0.875], ["S", "16b", 0.0092, 0.4173, 0.8775]], "relaxed_in": "r²SCAN", "starting_structure": "a calculated one from the Alexandria database"}, "values": {"host_band_gap_eV": 2.75, "stable_charges": [1, 0, -1], "transition_levels": [{"charges": "+1/0", "above_valence_band_eV": 0.56, "below_conduction_band_eV": 2.18}, {"charges": "0/-1", "above_valence_band_eV": 0.58, "below_conduction_band_eV": 2.17, "kind": "hole localised at the defect"}], "formation_energy_with_fermi_level_at_valence_band_top_eV": {"+1": 0.6, "0": 1.16, "-1": 1.74}, "formation_energy_with_fermi_level_in_mid_gap_eV": 0.37, "growth_for_these_energies": {"favours_the_defect": "most", "chemical_potentials_from_elements_at_0_K_eV": {"Li": -2.27, "Mg": -3.35}, "in_equilibrium_with": ["the phases into which the crystal would decompose, in its place", "elemental S", "solid MgS from the Materials Project", "solid Li₂S from the Materials Project"]}, "unpaired_electrons": {"+1": 0, "0": 1, "-1": 0}, "capture_of_a_carrier": {"charge_before": 0, "captures": "electron", "zero_phonon_line_eV": 2.17, "relaxation_energy_eV": 0.74, "mean_phonon_energy_meV": 24, "huang_rhys_factor": 31.0, "classical_barrier_to_nonradiative_capture_eV": 0.68, "emission_peak_if_radiative_eV": 1.42, "emission_width_at_300_K_eV": 0.48}}, "ground_state": {"method": "r²SCAN", "program": "our DFT code", "energy_above_hull_meV_per_atom": 34, "magnetic_order": "none"}, "notes_on_the_results": {"notes": ["Charges from +3 to −1 were calculated, in a supercell of 72 atoms whose images lie 11.5 Å apart. There, at one mean-value k-point, away from Γ, VASP relaxed 19 defect structures with PBEsol, and then, with r²SCAN, the best at each charge that the defect held. A relaxation stops, often at its first step in the second functional, once it is predicted to gain under 4 meV more in the first or 8 meV in the second, and that gain is counted. One that runs out of steps may have up to 50 meV left. The size correction (after Kumagai and Oba) uses a static permittivity of 9.1 to 9.9 by axis. Of three sites it is on the one that is lowest at a charge of −1, by 0.00 and 0.00 eV in PBEsol. Its other charges were started only there, and on another site its levels may differ.", "Aligned by the mean electrostatic potential, HSE06's valence-band top lies 0.40 eV below r²SCAN's, and its conduction-band bottom 0.15 eV above r²SCAN's, whose gap is 2.20 eV with the supercell's settings. These values leave out spin–orbit coupling, which hardly changes the ground state's gap. Unless it is said below, a deep level stays put while those edges move, so its depth changes by that edge's shift.", "At the level (0/−1) the hole is localised on a single S (one with 2 Hg, 1 Li and 1 Mg neighbours). Its energy is taken from the orbital that it empties, in the distorted cell with that orbital filled, since r²SCAN would spread it out, and moves with the valence-band top from r²SCAN to HSE06.", "At a charge of −1, it has 4 S at 2.42 Å, where Mg had 4 S at 2.45 Å. At a charge of +1, it has 4 S at 2.31 to 2.43 Å, where Mg had 4 S at 2.45 Å, and lies 0.4 Å off the site, and 2 S atoms have moved 0.9 to 1.1 Å off their sites, and two S have formed a bond of 2.12 Å. At a charge of 0 the defect has the localised hole. 69% of its orbital is on one S. The S's bond to Mg, of 2.42 Å, lengthens by 0.06 Å, its bond to Li, of 2.42 Å, lengthens by 0.65 Å, and its 2 bonds to Hg, of 2.52 Å, lengthen by between 0.08 and 0.16 Å. The S moves 0.43 Å relative to those neighbours.", "These energies put the crystal 34 meV per atom above its competing phases of other formulas, so it is taken as level with them, which narrows the chemical potentials' range or fixes them.", "At a charge of 0 the defect can capture an electron from the conduction-band bottom, which frees 2.17 eV. The atoms then move, by 6.5 amu^½ Å in mass-weighted distance, and give 0.74 eV to phonons, so the emission peaks at 1.42 eV. Of that relaxation, 0.15 eV is the correction for the cell's size, mostly for the ions' polarisation beyond it. The motion and its forces are only those within the cell. By the forces that set off that motion, the phonons' mean energy is 24 meV, and so the Huang–Rhys factor is 31. That makes the band 0.31 eV wide at half its height in the cold, and 0.48 eV at 300 K. The two states' parabolas cross 0.68 eV up, which is the classical barrier to capture without light. Any error in HSE06's gap passes into these energies. Stiff modes rule the phonons' mean energy, so the Huang–Rhys factor is a lower bound. In our tests in GaN, this method's emission peaks were 0.15 to 0.9 eV too low.", "With the Fermi level less than 1.00 eV below the conduction-band bottom its energy is below zero, so it would form until it had pushed the Fermi level back.", "The charge 0 is stable by only 0.01 eV, which is within this method's error, so it may not be stable at all. This Li has no valence electron left to give once the defect's charge is −1, so at +1 the further holes are on the host's atoms. Only the nearest neighbours are listed, so longer bonds may be left out. HSE06 often makes so wide a gap too narrow, by a few tenths of an eV or, in the widest, by over 2 eV, so levels may lie further from one edge or both than is given, and one just inside the true gap may be missed. The edges' error also passes into the formation energies of charged states, and of those with a shallow or localised carrier."]}, "run_times": {"this_property": ["Our DFT code, r²SCAN single point (24 atoms, 25 k-points): 18 s on 4 vCPUs (AMD EPYC).", "Our DFT code, HSE06 single point (24 atoms, 25 k-points): 1.7 min on 32 vCPUs (AMD EPYC).", "Our DFT code, r²SCAN single point with band energies (24 atoms, 32 k-points, bands at 4 k-points): 32 s on 4 vCPUs (AMD EPYC).", "Our DFT code, r²SCAN DFPT Γ-point phonons, permittivity and Born charges with their ground state (24 atoms, 32 k-points, further k-points of its own for the field's response): 3.4 min on 16 vCPUs (AMD EPYC).", "pydefect, finite-size charge corrections, 27 runs: 2 to 4 s each on 4 vCPUs (AMD EPYC), summing to 78 s.", "Its runs, timed or not, include those on the perfect crystal, and any on an element, but not those behind its hull of competing phases."]}}